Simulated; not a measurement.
{"formula": "Rb3IO5", "space_group": "Cmcm", "property": "electric field gradients and quadrupole couplings", "method": {"name": "r²SCAN", "program": "dft", "known_error": "In our tests on 74 crystals, 83 quadrupole couplings of various elements lay typically 10% from the measured ones, and within 25% four times in five, though small ones can be far off."}, "notes": ["The gradients are for atoms at rest. Vzz is the tensor's principal value of largest size. A coupling is the size of eQVzz/h, for the isotope's tabulated quadrupole moment Q (Stone, IAEA, INDC(NDS)-0833, 2021). A site's number counts its element's sites in the structure's order.", "Spin–orbit coupling is left out, which can move the gradients at and beside I. In our tests it moved some heavy elements' by next to nothing, and Bi's in Bi₂Se₃ by over half.", "The remaining notes are on the crystal's structure and ground state.", "The gap in r²SCAN is typically 20 to 30% too narrow, by our tests."], "structure": {"cell": {"a": 9.315, "b": 8.506, "c": 8.828}, "sites": [["Rb", "4c", 0, 0.197, 0.25], ["Rb", "8e", 0.2679, 0, 0], ["I", "4c", 0, 0.7369, 0.25], ["O", "4c", 0, 0.5216, 0.25], ["O", "8f", 0, 0.1639, 0.566], ["O", "8g", 0.1999, 0.741, 0.25]], "relaxed_in": "r²SCAN", "starting_structure": "a calculated one from the Materials Cloud three-dimensional crystals database, as copied in the data set Massive Atomic Diversity"}, "values": {"sites": {"Rb1": {"Vzz_1e21_V_per_m2": 3.73, "asymmetry": 0.36, "isotope": "87Rb", "quadrupole_coupling_size_MHz": 12.0, "highest_NQR_line_MHz": 6.14}, "Rb2": {"Vzz_1e21_V_per_m2": -1.08, "asymmetry": 0.19, "isotope": "87Rb", "quadrupole_coupling_size_MHz": 3.48, "highest_NQR_line_MHz": 1.75}, "I": {"Vzz_1e21_V_per_m2": -4.42, "asymmetry": 0.62, "Vzz_axis": "along a (towards a neighbouring O)", "isotope": "127I", "quadrupole_coupling_size_MHz": 73.6, "highest_NQR_line_MHz": 20.7}, "O1": {"Vzz_1e21_V_per_m2": 15.5, "asymmetry": 0.51, "isotope": "17O", "quadrupole_coupling_size_MHz": 9.57, "highest_NQR_line_MHz": 2.74}, "O2": {"Vzz_1e21_V_per_m2": 15.6, "asymmetry": 0.59, "isotope": "17O", "quadrupole_coupling_size_MHz": 9.66, "highest_NQR_line_MHz": 2.74}, "O3": {"Vzz_1e21_V_per_m2": 15.8, "asymmetry": 0.07, "isotope": "17O", "quadrupole_coupling_size_MHz": 9.76, "highest_NQR_line_MHz": 2.93}}}, "ground_state": {"method": "r²SCAN", "program": "dft", "energy_above_hull_meV_per_atom": 0, "magnetic_order": "none"}, "notes_on_the_results": {"notes": ["By Löwdin's projections, I's p orbital along the axis of Vzz holds 0.84 electrons, and the two across it 0.88 each on average. These counts move charge from anions to cations, so they compare only between sites with like neighbours, and to about 0.03 electron. In our tests an imbalance of under 0.2 electron followed the gradient poorly."]}, "run_times": {"this_property": ["r²SCAN single point with electric field gradients (18 atoms, 108 k-points): 15 s on 4 vCPUs (AMD EPYC).", "r²SCAN single point (18 atoms, 108 k-points): 25 s on 4 vCPUs (AMD EPYC).", "Together these used 2.7 vCPU-minutes."]}}